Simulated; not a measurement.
{"formula": "CuZn2WO6", "space_group": "P1", "property": "Bader charges", "method": {"name": "r²SCAN+U (U = 3 eV on Cu and 3 eV on W), with Bader's analysis of the density", "program": "our DFT code", "known_error": "In our tests on over 100 crystals, our DFT code's and VASP's mean charges of an element differed by 0.01 e in the median, and by about 0.3 e at most, in perchlorates, where our DFT code's match a calculation with all the electrons."}, "notes": ["Sites are numbered by element in the order of the structure's list, and are given only where an element's atoms differ by 0.05 e or more.", "A Bader charge is not an oxidation state: in a salt it's usually smaller, and in an alloy it also counts how the atoms share the space.", "Our own script averages the atoms' charges, and gives any maximum of the density on a bond between two like atoms of a non-metal or metalloid to those atoms.", "The values leave out spin–orbit coupling.", "The remaining notes are on the crystal's structure and ground state.", "In our tests on ten oxides and oxychlorides of divalent Cu, the gap in r²SCAN with a U missed measured ones by 0.4 eV on average, and was from 1.0 too narrow to 0.4 too wide.", "r²SCAN+U can choose the wrong magnetic order, or give one to a crystal that really has none."], "values": {"mean_charges_e": {"Cu": 1.26, "Zn": 1.38, "W": 3.2, "O": -1.2}, "charges_of_unlike_sites_e": {"O1": -1.18, "O2": -1.2, "O3": -1.16, "O4": -1.22, "O5": -1.22, "O6": -1.24}, "mean_basin_volumes_Å3": {"Cu": 9.8, "Zn": 9.5, "W": 8.6, "O": 12.0}}, "structure": {"cell": {"a": 4.943, "b": 5.342, "c": 5.318, "alpha": 63.91, "beta": 63.51, "gamma": 89.91}, "sites": [["Cu", "1a", 0, 0, 0], ["Zn", "1a", 0.2033, 0.6926, 0.5346], ["Zn", "1a", 0.75, 0.1418, 0.554], ["W", "1a", 0.4928, 0.497, 0.0029], ["O", "1a", 0.145, 0.2449, 0.1272], ["O", "1a", 0.2508, 0.7477, 0.1341], ["O", "1a", 0.4878, 0.3345, 0.3901], ["O", "1a", 0.5595, 0.7538, 0.5774], ["O", "1a", 0.7942, 0.3035, 0.825], ["O", "1a", 0.8842, 0.8109, 0.8151]], "relaxed_in": "r²SCAN+U (U = 3 eV on Cu and 3 eV on W)", "starting_structure": "a calculated one from the Materials Project"}, "ground_state": {"method": "r²SCAN+U", "program": "our DFT code", "energy_above_hull_meV_per_atom": 78, "magnetic_order": "antiferromagnetic"}, "run_times": {"this_property": ["Our DFT code, r²SCAN+U single point with Bader charges (20 atoms, 196 k-points, spin-polarised): 57 s on 16 vCPUs (AMD EPYC)."]}}